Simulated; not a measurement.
{"formula": "Na4P4O8N4H4·2H2O", "space_group": "C2/c", "property": "band gap", "method": {"name": "HSE06, without phonons or spin–orbit coupling, but for the values that name the coupling", "program": "dft"}, "values": {"band_gap_eV": 6.43, "gap_type": "direct", "valence_top_at": "Γ", "conduction_bottom_at": "Γ", "least_direct_gap_eV": 6.43, "band_gap_with_spin_orbit_eV": 6.43}, "structure": {"cell": {"a": 22.196, "b": 5.136, "c": 15.615, "beta": 134.16}, "sites": [["Na", "8f", 0.0962, 0.1573, 0.1051], ["Na", "8f", 0.2455, 0.4267, 0.0949], ["P", "8f", 0.0544, 0.3363, 0.4224], ["P", "8f", 0.1191, 0.4618, 0.312], ["O", "8f", 0.0226, 0.086, 0.4287], ["O", "8f", 0.1163, 0.4933, 0.536], ["O", "8f", 0.1541, 0.2897, 0.8827], ["O", "8f", 0.1718, 0.3124, 0.301], ["O", "8f", 0.2069, 0.1438, 0.7136], ["N", "8f", 0.0256, 0.462, 0.6755], ["N", "8f", 0.0988, 0.2567, 0.3724], ["H", "8f", 0.0127, 0.2687, 0.6554], ["H", "8f", 0.1063, 0.0627, 0.3678], ["H", "8f", 0.1734, 0.2869, 0.6562], ["H", "8f", 0.2496, 0.1158, 0.7122]], "relaxed_in": "r²SCAN", "starting_structure": "a calculated one from the Materials Project"}, "ground_state": {"method": "r²SCAN", "program": "dft", "energy_above_hull_meV_per_atom": 37, "band_gap_eV": 5.35, "magnetic_order": "none"}, "notes_on_the_results": {"notes": ["Spin–orbit coupling doesn't change the gap in r²SCAN on this structure, and so is taken not to change HSE06's."], "on_the_method": {"known_error": "In our tests on 19 crystals other than halides to which it gave over 6 eV, HSE06 missed the measured gap, mostly an edge of absorption, by 0.65 eV on average, and was usually too narrow."}}, "run_times": {"this_property": ["HSE06 single point with band energies (60 atoms, 16 k-points, bands at 3 k-points): 30 s on 32 vCPUs (AMD EPYC).", "r²SCAN+SOC single point with band energies (60 atoms, 24 k-points, with a search for the band edges over many further k-points): 42 s on 16 vCPUs (AMD EPYC).", "Together these used 27 vCPU-minutes.", "Of these, the runs added for a study of the band edges with spin–orbit coupling (methods run: r²SCAN+SOC) used 11 vCPU-minutes.", "A calculation may also rest on runs that weren't added for it."]}}